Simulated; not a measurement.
{"formula": "MoO3", "space_group": "Pna2_1", "property": "phonon spectrum", "method": {"name": "harmonic phonons by finite displacements in r²SCAN", "program": "The DFT code for the forces and phonopy 4.13 for the interpolation, with our own scripts for the force constants and sums", "known_error": "In our tests of r²SCAN on insulators without moments, the highest optical frequency at Γ, without any longitudinal shift, was typically 1.3% from the measured one (91 crystals) and the entropy at 298 K 1.2% (62), with nine in ten within about 6 and 4%, but one soft polar mode was 30% too low."}, "notes": ["The force constants are from frozen waves at 8 distinct wavevectors, on a superlattice that is at least 10 Å across.", "The LO–TO splitting is from Born charges and ε∞ found by perturbation theory with r²SCAN.", "The sums over the modes are given whether or not the crystal survives to each temperature, and leave out anharmonicity and thermal expansion.", "An instability between the calculated wavevectors could be missed, as could a weak one to a uniform strain.", "The Debye temperature is that of a Debye spectrum with the same mean frequency, and can lie far from the usual one, which rests on the sound waves.", "Wavevectors q are in the reciprocal axes of the conventional cell.", "The remaining notes are on the crystal's structure and ground state.", "The gap in r²SCAN is typically 20 to 30% too narrow, by our tests."], "caution": "Some of these results are doubtful; see the notes after them.", "structure": {"cell": {"a": 5.587, "b": 5.423, "c": 7.163}, "sites": [["Mo", "4a", 0.0834, 0.006, 0], ["O", "4a", 0.0083, 0.9309, 0.2479], ["O", "4a", 0.1987, 0.2867, 0.4594], ["O", "4a", 0.2488, 0.271, 0.0362]], "relaxed_in": "r²SCAN", "starting_structure": "a calculated one from the Materials Project"}, "values": {"has_imaginary_modes": false, "highest_frequency_cm-1": 1029, "optical_frequencies_at_gamma_cm-1": [59, 70, 76, 90, 105, 130, 141, 178, 180, 205, 217, 234, 246, 265, 268, 274, 279, 283, 298, 307, 311, 319, 344, 349, 354, 355, 359, 398, 409, 418, 424, 447, 491, 499, 544, 757, 769, 770, 840, 859, 904, 912, 940, 1015, 1029], "frequencies_at_zone_boundary_cm-1": {"q = (0, 0, 1/2)": [55, 55, 72, 72, 86, 86, 150, 150, 160, 160, 194, 194, 231, 231, 247, 247, 260, 260, 278, 278, 298, 298, 300, 300, 350, 350, 378, 378, 386, 386, 391, 391, 408, 408, 442, 442, 674, 674, 770, 770, 849, 849, 903, 903, 943, 943, 1023, 1023], "q = (1/2, 0, 0)": [69, 69, 87, 87, 114, 114, 140, 140, 165, 165, 189, 189, 208, 208, 220, 220, 239, 239, 251, 251, 279, 279, 310, 310, 316, 316, 381, 381, 387, 387, 392, 392, 403, 403, 471, 471, 525, 525, 792, 792, 846, 846, 850, 850, 1000, 1000, 1002, 1002], "q = (1/2, 1/2, 0)": [71, 71, 75, 75, 122, 122, 148, 148, 166, 166, 198, 198, 212, 212, 225, 225, 268, 268, 273, 273, 296, 296, 316, 316, 320, 320, 347, 347, 370, 370, 382, 382, 424, 424, 466, 466, 525, 525, 789, 789, 815, 815, 835, 835, 998, 998, 1006, 1006], "q = (0, 1/2, 0)": [71, 71, 98, 98, 116, 116, 138, 138, 159, 159, 177, 177, 209, 209, 228, 228, 249, 249, 268, 268, 283, 283, 300, 300, 334, 334, 360, 360, 373, 373, 395, 395, 404, 404, 474, 474, 524, 524, 760, 760, 878, 878, 889, 889, 999, 999, 1001, 1001], "q = (0, 1/2, 1/2)": [90, 90, 104, 104, 119, 119, 142, 142, 156, 156, 212, 212, 227, 227, 236, 236, 247, 247, 268, 268, 288, 288, 333, 333, 351, 351, 369, 369, 371, 371, 387, 387, 401, 401, 437, 437, 681, 681, 708, 708, 877, 877, 890, 890, 1000, 1000, 1002, 1002], "q = (1/2, 0, 1/2)": [96, 96, 96, 96, 135, 135, 135, 135, 182, 182, 182, 182, 225, 225, 225, 225, 246, 246, 246, 246, 304, 304, 304, 304, 368, 368, 368, 368, 384, 384, 384, 384, 423, 423, 423, 423, 718, 718, 718, 718, 848, 848, 848, 848, 1002, 1002, 1002, 1002], "q = (1/2, 1/2, 1/2)": [108, 108, 124, 124, 154, 154, 157, 157, 172, 172, 176, 176, 229, 229, 232, 232, 260, 260, 271, 271, 314, 314, 329, 329, 352, 352, 360, 360, 374, 374, 377, 377, 411, 411, 424, 424, 715, 715, 740, 740, 815, 815, 822, 822, 1000, 1000, 1006, 1006]}, "dispersion_cm-1": {"(ζ, 0, 0)": {"ζ = 0": [0, 0, 0, 59, 70, 85, 90, 105, 130, 141, 178, 181, 205, 217, 234, 246, 265, 274, 275, 279, 283, 298, 307, 311, 319, 344, 349, 354, 359, 397, 398, 409, 418, 424, 447, 491, 499, 544, 757, 769, 770, 859, 904, 911, 938, 986, 1015, 1029], "ζ = 1/4*": [42, 46, 66, 74, 96, 105, 105, 117, 154, 160, 176, 188, 198, 220, 224, 231, 248, 253, 272, 276, 277, 299, 300, 302, 320, 337, 358, 366, 372, 393, 395, 404, 409, 418, 456, 485, 508, 539, 765, 794, 796, 833, 888, 895, 964, 991, 1011, 1023], "ζ = 1/2": [69, 69, 87, 87, 114, 114, 140, 140, 165, 165, 189, 189, 208, 208, 220, 220, 239, 239, 251, 251, 279, 279, 310, 310, 316, 316, 381, 381, 387, 387, 392, 392, 403, 403, 471, 471, 525, 525, 792, 792, 846, 846, 850, 850, 1000, 1000, 1002, 1002]}, "(0, ζ, 0)": {"ζ = 0": [0, 0, 0, 59, 70, 76, 90, 105, 130, 141, 178, 180, 206, 217, 235, 246, 265, 268, 274, 281, 297, 298, 307, 311, 319, 344, 349, 355, 359, 362, 399, 409, 418, 424, 461, 491, 499, 544, 758, 769, 840, 859, 904, 912, 940, 987, 1015, 1029], "ζ = 1/4*": [42, 44, 59, 76, 93, 105, 116, 122, 145, 159, 174, 183, 191, 227, 235, 239, 255, 257, 267, 274, 289, 291, 295, 309, 338, 339, 351, 352, 368, 371, 391, 401, 413, 418, 465, 485, 507, 539, 756, 769, 853, 868, 897, 906, 958, 991, 1011, 1025], "ζ = 1/2": [71, 71, 98, 98, 116, 116, 138, 138, 159, 159, 177, 177, 209, 209, 228, 228, 249, 249, 268, 268, 283, 283, 300, 300, 334, 334, 360, 360, 373, 373, 395, 395, 404, 404, 474, 474, 524, 524, 760, 760, 878, 878, 889, 889, 999, 999, 1001, 1001]}, "(0, 0, ζ)": {"ζ = 0": [0, 0, 0, 59, 70, 76, 90, 105, 132, 176, 180, 205, 205, 234, 246, 265, 268, 274, 279, 283, 298, 301, 311, 319, 344, 349, 354, 355, 359, 390, 398, 409, 418, 425, 447, 491, 499, 757, 769, 770, 840, 859, 891, 912, 940, 941, 1015, 1029], "ζ = 1/4*": [33, 40, 60, 67, 79, 88, 111, 128, 169, 177, 186, 196, 219, 221, 232, 252, 254, 272, 275, 297, 298, 300, 308, 310, 349, 352, 358, 362, 364, 394, 397, 406, 411, 424, 430, 475, 569, 737, 769, 771, 843, 855, 895, 910, 942, 942, 1017, 1029], "ζ = 1/2": [55, 55, 72, 72, 86, 86, 150, 150, 160, 160, 194, 194, 231, 231, 247, 247, 260, 260, 278, 278, 298, 298, 300, 300, 350, 350, 378, 378, 386, 386, 391, 391, 408, 408, 442, 442, 674, 674, 770, 770, 849, 849, 903, 903, 943, 943, 1023, 1023]}}, "density_of_states": {"bin_width_cm-1": 100, "percent_of_modes": [7, 17, 21, 21, 9, 2, 2, 5, 8, 4, 5]}, "mean_frequency_cm-1": 407, "mean_frequency_by_element_cm-1": {"Mo": 282, "O": 449}, "debye_temperature_of_the_mean_frequency_K": 781, "widest_gap_cm-1": 26, "branch_groups": [{"branches": 36, "range_cm-1": [0, 491], "kinetic_energy_percent": {"O": 70, "Mo": 30}}, {"branches": 8, "range_cm-1": [499, 912], "kinetic_energy_percent": {"O": 88, "Mo": 12}}, {"branches": 4, "range_cm-1": [938, 1029], "kinetic_energy_percent": {"O": 92}}], "zero_point_energy_meV_per_atom": 75.7, "vibrational_free_energy_meV_per_atom": {"50 K": 76, "100 K": 74, "200 K": 65, "298 K": 50, "600 K": -33, "1000 K": -197}, "vibrational_entropy_J_per_K_mol_atoms": {"50 K": 1.2, "100 K": 4.5, "200 K": 12.2, "298 K": 18.7, "600 K": 33.0, "1000 K": 44.9}, "isochoric_heat_capacity_J_per_K_mol_atoms": {"50 K": 2.7, "100 K": 7.6, "200 K": 14.4, "298 K": 18.0, "600 K": 22.5, "1000 K": 24.0}, "isochoric_specific_heat_at_298_K_J_per_g_K": 0.501, "mean_on_site_force_constant_N_per_m": {"Mo": 745, "O": 266}, "rms_displacement_along_one_axis_at_298_K_Å": null, "rms_displacement_along_one_axis_at_0_K_Å": null, "rms_displacement_by_axis_at_298_K_Å": null}, "measured": ["Measured on MoO3 (Pnma): Debye temperature 340 K (calorimetric, specific heat).", "Measured on MoO3 (Pnma): heat capacity 73.88 J/(mol K) (298.16 K).", "Measured on MoO3 (Pnma): heat capacity 75.08 J/(mol K) (298 K).", "Measured on MoO3 (Pnma): heat capacity 77.14 J/(mol K) (273 K).", "Measured on MoO3 (Pnma): highest zone-centre phonon 996 cm⁻¹ (298 K, b_u Mo-O stretch, infrared).", "Measured on MoO3 (α, orthorhombic, Pnma): highest zone-centre phonon 995 cm⁻¹ (powder, Raman-active modes only, Raman scattering).", "Measured on MoO3 (alpha, orthorhombic layered, Pnma): highest zone-centre phonon 992 cm⁻¹ (300 K, micro-Raman).", "Measured on MoO3 (Pnma): standard entropy 19.43 J/(K·mol of atoms) (298.15 K).", "Measured on MoO3 (Pnma): standard entropy 77.72 J/(mol K) (298.15 K, evaluated compilation).", "Measured on MoO3 (orthorhombic, Pnma): standard entropy 77.7 J/(mol K) (298 K)."], "ground_state": {"method": "r²SCAN", "program": "dft", "energy_above_hull_meV_per_atom": 0, "magnetic_order": "none"}, "notes_on_the_results": {"notes": ["No mode is imaginary at the wavevectors that were calculated. Between them the interpolation dips to 7i cm⁻¹ in a few modes, which is probably its own error.", "The optical frequencies at Γ are without the shift of the longitudinal modes, which takes none above the highest.", "The zone's boundary is listed only where a wave doubles the cell. The softest mode there has 66% of its kinetic energy on O and 34% on Mo. O moves furthest.", "The displacements are unsettled and may be far off, and the sums at 50 to 200 K are less sure than the rest, since they rest on the longest waves, which the interpolation makes too soft.", "The dispersion's lines are in the reciprocal axes of the conventional cell, and run from Γ up to the wave that doubles the primitive cell. A point with * is interpolated, which is least sure for the lowest branches, and can make a real mode imaginary. At ζ = 0 the longitudinal modes have their shift for that direction. Here the interpolation may well make the lowest modes too soft.", "The remaining notes are on the crystal's structure and ground state.", "The crystal's relaxation began in space group Pc with 16 atoms in the primitive cell, and ended within 0.03 Å of the higher symmetry of space group Pna2_1."]}, "run_times": {"this_property": ["r²SCAN single point (16 atoms, 128 k-points): 22 s on 4 vCPUs (AMD EPYC).", "r²SCAN single point, 109 runs: from 9 s (16 atoms, 128 k-points) to 47 s (32 atoms, 64 k-points) on 16 vCPUs (AMD EPYC), summing to 42 min.", "r²SCAN DFPT permittivity and Born charges with their ground state (16 atoms, 72 k-points, further k-points of its own for the field's response): 19 s on 16 vCPUs (AMD EPYC).", "phonopy, phonon spectrum and thermal properties from given force constants (16 atoms): 3 s on 4 vCPUs (AMD EPYC).", "phonopy, phonon density of states from given force constants (16 atoms): 2 s on 4 vCPUs (AMD EPYC).", "phonopy, phonon dispersion from given force constants (16 atoms): 1 s on 4 vCPUs (AMD EPYC).", "Together these used 11 vCPU-hours."]}}